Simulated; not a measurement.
{"formula": "ScHfZr2", "space_group": "R3m", "property": "Bader charges", "method": {"name": "r²SCAN, with Bader's analysis of the density", "program": "our DFT code", "known_error": "In our tests on over 100 crystals, our DFT code's and VASP's mean charges of an element differed by 0.01 e in the median, and by about 0.3 e at most, in perchlorates, where our DFT code's match a calculation with all the electrons."}, "notes": ["Sites are numbered by element in the order of the structure's list, and are given only where an element's atoms differ by 0.05 e or more.", "A Bader charge is not an oxidation state: in a salt it's usually smaller, and in an alloy it also counts how the atoms share the space.", "Our own script averages the atoms' charges, and gives any maximum of the density on a bond between two like atoms of a non-metal or metalloid to those atoms.", "Electrons between the atoms, as in an electride, count as an atom's unless the density has a maximum there.", "The values leave out spin–orbit coupling."], "caution": "Some of these results are doubtful; see the notes after them.", "values": {"mean_charges_e": {"Sc": null, "Hf": 0.0, "Zr": -0.37}, "charges_of_unlike_sites_e": {"Zr1": -0.33, "Zr2": -0.41}, "mean_basin_volumes_Å3": {"Sc": 16.5, "Hf": 23.1, "Zr": 26.7}, "electrons_outside_the_atoms_per_formula_unit": null}, "structure": {"cell": {"a": 3.224, "c": 31.314}, "sites": [["Sc", "3a", 0, 0, 0], ["Hf", "3a", 0, 0, 0.1669], ["Zr", "3a", 0, 0, 0.5815], ["Zr", "3a", 0, 0, 0.7527]], "relaxed_in": "r²SCAN", "starting_structure": "a calculated one from the Alexandria database"}, "ground_state": {"method": "r²SCAN", "program": "our DFT code", "energy_above_hull_meV_per_atom": 70, "magnetic_order": "ferromagnetic"}, "notes_on_the_results": {"notes": ["The density has maxima away from the nuclei, whose 0.15 electrons per formula unit belong to no atom.", "Some are so faint that a small change of the density could remove them. Sc has +0.89 e with them and about +0.78 without, so its charge is not settled.", "The remaining notes are on the crystal's structure and ground state.", "DFT often gives a metal weak moments that the real one lacks, so this one's may not be real."]}, "run_times": {"this_property": ["Our DFT code, r²SCAN single point with Bader charges (4 atoms, 2,646 k-points, spin-polarised): 48 s on 16 vCPUs (AMD EPYC)."]}}